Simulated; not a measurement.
{"material": "A free film of monoclinic (P2₁/c) HfO2 with (011) faces, 8 layers of cations thick, at its crystal's own lattice, with 2 × (H2O taken up) on each face of the cell", "series": ["A free film of monoclinic (P2₁/c) HfO2 with (011) faces, 8 layers of cations thick, at its crystal's own lattice, with both faces ended alike. What changes is the ending.", "A free film of monoclinic (P2₁/c) HfO2 with (011) faces, 8 layers of cations thick, at its crystal's own lattice, with n × (H2O taken up) on each face of the cell. What changes is the number n.", "A free film of a compound in the phase monoclinic (P2₁/c) with (011) faces, 8 layers of cations thick, at its crystal's own lattice, with 2 × (H2O taken up) on each face of the cell. What changes is the compound.", "A free film of HfO2 with faces that come from the fluorite cube's {110}, 8 layers of cations thick, at its crystal's own lattice, with 2 × (H2O taken up) on each face of the cell. What changes is the phase and its face."], "method": "Plane-wave PAW DFT in VASP 6.6.1, with static nuclei and a 600 eV cutoff, on a neutral periodic film of Hf16O36H8 with 14 Å of vacuum and a dipole correction. It was cut from the crystal's r²SCAN+rVV10 structure (indexed on a cell of 5.087, 5.183 and 5.249 Å at 90.0°, 99.3° and 90.0°), with a face of 5.087 × 7.377 Å at 83.4°. Energies are on a 3×1 k-mesh that is shifted off Γ. Levels are on a 2×2 one with Γ, which can miss a band's edge, and so are HSE06's energies, as differences from r²SCAN+rVV10's. One-shot HSE06 is HSE06's energy and levels on r²SCAN+rVV10's orbitals, without self-consistency. There is no vibrational energy, substrate or electrode. The learned potential PET-MAD, with an electrostatic term of ours, relaxed 801 arrangements of a face on 2 cuts of the crystal, with the inside held, and then 64 whole films. With its steps, r²SCAN+rVV10 relaxed 3 structures, and this is the lowest that keeps the phase. The others ended +0.13 and +0.14 eV from it. No larger cell was searched, and no other phase unless the film fell into it. Every atom was free, with no symmetry. The other functionals' values are single points on that structure and on its crystal's. By our own marks, a film keeps its phase if at most a twentieth of its middle layers' bonds break, as few are new, and as vectors they lie within 0.42 Å of the crystal's on average. A bond that moves by over 1.2 Å counts as broken.", "known_errors": ["r²SCAN+rVV10's adsorption energies of water, with no vibrations, against 10 heats measured on oxides' powders: 39% off on average (our mark is 25%), and 10 are too large in size; the changes between them are 59% off (mark 50%), and 26 of 33 go the right way. This missed our marks.", "r²SCAN+rVV10's adsorption energies of water and ammonia, with no vibrations, against 6 from thermal desorption off single faces of TiO2 and MgO: 24% off on average (our mark is 25%), and 5 are too large in size; the changes between them are 40% off (mark 50%), and 6 of 6 go the right way. This met our marks.", "r²SCAN+rVV10's surface energies with water, against 7 measured on powders: 62% off on average (our mark is 25%), and 0 are too large in size; the changes between them are 92% off (mark 50%), and 13 of 17 go the right way. This missed our marks.", "The crystals' ionisation energies in HSE06, one-shot or self-consistent, against 9 from photoemission on oxides and GaN: 7% off on average (our mark is 10%), and 3 are too large in size; the changes between them are 71% off (mark 50%), and 24 of 27 go the right way. This missed our marks.", "A search with twice the effort, from another seed, found a lower form, by over 0.02 J/m², in 3 of 34 films with an ending or moved ions that keep their phase. The largest gain was 0.09 J/m², or 8% of their mean surface energy.", "The records give the forms so found, but a film with no such start may have missed as much.", "With hydrogen on the faces, the levels depend on which of several nearly tied arrangements is lowest. In 33 of our first 94 watered films with several forms, those within 0.1 eV of each other differed by over 0.5 eV in the vacuum's step, and by up to 1.9 eV, or 30% of an ionisation energy.", "In PBEsol, Quantum ESPRESSO's energies for each area differ from VASP's by 1.1% on average, in 82 of our bare films.", "On average over the 348 of our bare HfO2 films that had both, one-shot HSE06 differs from self-consistent HSE06 by 0.3% in the energy for each area, +0.05 eV (+0.6%) in the ionisation energy and +0.13 eV (+2.5%) in the gap.", "Another code, our DFT code, with its own PAW files, puts the polar, antipolar and tetragonal crystals' r²SCAN+rVV10 energies over the monoclinic's within 2.1 meV per cation of VASP's, and within 3.5%."], "thickness_at_the_crystal's_density_nm": 1.47, "r²SCAN+rVV10_phase": "Of the 78 bonds that its middle has as cut, it has broken 0, and it has made 0 new. As vectors they lie 0.06 Å from the crystal's. The coordination there is 6.7. So it keeps its phase.", "energies": {"about": "The film's energy over that of its crystal and the gases, for the area of its two faces, so it's their mean. The cell takes up 4 H2O, as free molecules at 0 K.", "surface_energy_J_per_m2": {"r²SCAN+rVV10": 0.279, "r²SCAN": 0.153, "PBEsol": 0.159, "LDA": 0.077, "one-shot HSE06": 0.152, "spread_as_percent_of_the_main_value": 72}, "the_compound's_usual_phase": "monoclinic (P2₁/c)", "the_film's_energy_over_that_phase's_crystal_and_the_gases_meV_per_cation": {"r²SCAN+rVV10": 81.0, "r²SCAN": 44.5, "PBEsol": 46.2, "LDA": 22.3, "one-shot HSE06": 44.2}, "coverage": "5.37 × (H2O taken up) per nm²", "energy_of_the_change_from_the_bare_film_eV": {"for": "each (H2O taken up)", "r²SCAN+rVV10": -1.983, "r²SCAN": -1.86, "PBEsol": -1.716, "LDA": -2.042, "one-shot HSE06": -1.701, "methods_agree_on_the_sign": "yes"}}, "r²SCAN+rVV10_stress": {"about": "The film's stress beyond its crystal's, as the mean of its two faces. It's positive where a face would shrink, and x is along the cell's first axis.", "surface_stress_N_per_m": {"xx": -1.42, "yy": 0.04, "xy": 0.79}}, "levels_eV": {"the_top's_vacuum_over_the_bottom's": {"r²SCAN+rVV10": 0.01, "r²SCAN": 0.01, "PBEsol": 0.01, "LDA": 0.01}, "about_the_edges": "Against the vacuum beside each face. The film's own edges are its last filled and first empty levels, wherever in the film they lie. The crystal's edges are those of the bulk, placed by the mean potential at the middle layers' cations, so they leave out surface states and confinement.", "the_film's_own_edges": {"r²SCAN+rVV10": {"top": {"ionisation_energy": 6.81, "electron_affinity": 2.11}, "bottom": {"ionisation_energy": 6.8, "electron_affinity": 2.1}, "gap": 4.69}, "one-shot HSE06": {"top": {"ionisation_energy": 7.55, "electron_affinity": 1.65}, "bottom": {"ionisation_energy": 7.54, "electron_affinity": 1.64}, "gap": 5.9}}, "the_crystal's_edges": {"r²SCAN+rVV10": {"top": {"ionisation_energy": 6.78, "electron_affinity": 2.23}, "bottom": {"ionisation_energy": 6.78, "electron_affinity": 2.22}, "gap": 4.56}, "one-shot HSE06": {"top": {"ionisation_energy": 7.52, "electron_affinity": 1.77}, "bottom": {"ionisation_energy": 7.51, "electron_affinity": 1.76}, "gap": 5.75}}, "change_in_the_crystal's_ionisation_energy_from_the_bare_film_as_the_faces'_mean": {"r²SCAN+rVV10": 0.42, "one-shot HSE06": 0.42, "methods_agree_on_the_sign": "yes"}}, "r²SCAN+rVV10_structure": {"about": "Coordinations are Hoppe's effective ones, with their weighted bond lengths. An anion's charge is Bader's, with its hydrogens'. A face's anions are those down to 1.2 Å under its outer layer of cations.", "space_group_within_0.05_A": "P-1", "its_cut_leaves_two_like_faces": true, "the_crystal": {"coordination": 6.8, "bond_A": 2.125, "bader_charge_e": 2.65, "anions": ["4 O on 3 cations at 2.08 Å, -1.30 e", "4 O on 4 cations at 2.19 Å, -1.35 e"]}, "layers_of_cations_from_the_top": {"coordination": [6.1, 6.7, 6.7, 6.7, 6.7, 6.7, 6.7, 6.1], "bond_A": [2.091, 2.118, 2.123, 2.123, 2.123, 2.123, 2.118, 2.091], "bader_charge_e": [2.66, 2.66, 2.65, 2.65, 2.65, 2.65, 2.66, 2.66]}, "spacings_between_them_A": [1.538, 2.121, 1.546, 2.137, 1.547, 2.121, 1.539], "their_changes_from_the_crystal's_percent": [0.9, -0.9, 1.5, -0.1, 1.5, -0.9, 1.0], "each_face's_anions_and_any_foreign_ones_inside": {"top": ["3 O on 3 cations at 2.08 Å, -1.31 e", "2 OH on 1 cation at 1.99 Å, -0.67 e", "1 OH on 2 cations at 2.12 Å, -0.67 e", "1 OH on 3 cations at 2.25 Å, -0.69 e"], "bottom": ["3 O on 3 cations at 2.08 Å, -1.31 e", "2 OH on 1 cation at 1.99 Å, -0.67 e", "1 OH on 2 cations at 2.12 Å, -0.67 e", "1 OH on 3 cations at 2.25 Å, -0.69 e"]}, "cell_A": [[5.087, 0.0, 0.0], [0.849, 7.328, 0.0], [0.0, 0.0, 31.7]], "fractional_positions": {"H": "0.5382 0.0394 0.7786; 0.6501 0.4626 0.7761; 0.1319 0.4930 0.7369; 0.9722 0.1172 0.7321; 0.9436 0.3952 0.2678; 0.7839 0.0182 0.2629; 0.2678 0.0498 0.2237; 0.3821 0.4716 0.2214", "O": "0.5065 0.9422 0.7598; 0.7005 0.3606 0.7578; 0.2370 0.5014 0.7119; 0.8762 0.1091 0.7060; 0.7510 0.6407 0.6976; 0.4117 0.1590 0.6760; 0.2539 0.8416 0.6738; 0.9077 0.3589 0.6468; 0.8103 0.8893 0.6404; 0.4261 0.4946 0.6378; 0.3239 0.0072 0.5948; 0.9436 0.6212 0.5907; 0.8473 0.1444 0.5849; 0.4858 0.6650 0.5594; 0.3453 0.3430 0.5573; 0.9917 0.8654 0.5303; 0.8861 0.3869 0.5257; 0.5164 0.0019 0.5202; 0.3998 0.5099 0.4796; 0.0302 0.1250 0.4742; 0.9244 0.6465 0.4696; 0.5710 0.1688 0.4425; 0.4306 0.8469 0.4405; 0.0689 0.3675 0.4150; 0.9727 0.8907 0.4092; 0.5923 0.5046 0.4051; 0.4903 0.0173 0.3621; 0.1062 0.6227 0.3595; 0.0088 0.1530 0.3530; 0.6624 0.6703 0.3262; 0.5047 0.3528 0.3239; 0.1654 0.8711 0.3022; 0.0402 0.4031 0.2939; 0.6795 0.0104 0.2879; 0.2173 0.1517 0.2420; 0.4143 0.5686 0.2402", "Hf": "0.5869 0.9055 0.6998; 0.6096 0.3769 0.6959; 0.0635 0.6257 0.6550; 0.0875 0.0876 0.6437; 0.6673 0.4204 0.5881; 0.6835 0.8789 0.5767; 0.1533 0.1306 0.5380; 0.1603 0.5876 0.5293; 0.7560 0.9243 0.4706; 0.7630 0.3813 0.4619; 0.2328 0.6330 0.4232; 0.2490 0.0915 0.4117; 0.8289 0.4243 0.3562; 0.8530 0.8862 0.3448; 0.3068 0.1350 0.3040; 0.3300 0.6063 0.3000"}}, "run_times": ["a crystal's r²SCAN+rVV10 relaxation in VASP, with steps from PET-MAD (12 atoms): 473 s on 16 vCPUs (AMD EPYC).", "a search of the faces with the learned potential PET-MAD, 7 runs (48 to 60 atoms): 98 to 510 s each on 16 vCPUs (AMD EPYC, Intel Xeon).", "a film's r²SCAN+rVV10 relaxation in VASP, with steps from PET-MAD, 4 runs (48 to 60 atoms): 456 to 782 s each on 16 vCPUs (AMD EPYC, Intel Xeon).", "relaxations with the learned potential PET-MAD, 5 runs (48 to 60 atoms): 20 to 37 s each on 8 vCPUs (AMD EPYC, Intel Xeon).", "a film's single points in VASP, in r²SCAN+rVV10, r²SCAN, PBEsol and the LDA, with Bader's charges by critic2, 2 runs (48 to 60 atoms): 907 to 1,289 s each on 16 vCPUs (AMD EPYC).", "a film's one-shot HSE06 single point in VASP, after one in r²SCAN+rVV10, 2 runs (48 to 60 atoms): 457 to 951 s each on 16 vCPUs (AMD EPYC, Intel Xeon).", "a crystal's single points in VASP, in r²SCAN+rVV10, r²SCAN, PBEsol and the LDA, with Bader's charges by critic2 (12 atoms): 224 s on 8 vCPUs (AMD EPYC).", "a crystal's one-shot HSE06 single point in VASP, after one in r²SCAN+rVV10, 2 runs (12 atoms): 135 to 172 s each on 8 vCPUs (AMD EPYC).", "a crystal's single points in VASP, in r²SCAN+rVV10, r²SCAN, PBEsol and the LDA, with Bader's charges by critic2 (12 atoms): 176 s on 16 vCPUs (AMD EPYC).", "a film's HSE06 single point in VASP, after one in r²SCAN+rVV10 (48 atoms): 3,229 s on 32 vCPUs (AMD EPYC).", "a crystal's HSE06 single point in VASP, after one in r²SCAN+rVV10 (12 atoms): 598 s on 32 vCPUs (AMD EPYC).", "a molecule's r²SCAN+rVV10 relaxation in VASP, and its single points in the other functionals (3 atoms): 457 s on 16 vCPUs (AMD EPYC)."]}